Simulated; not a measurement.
{"formula": "Ce3In5", "space_group": "Cmcm", "property": "Bader charges", "method": {"name": "r²SCAN, with Bader's analysis of the density", "program": "our DFT code", "known_error": "In our tests on over 100 crystals, our DFT code's and VASP's mean charges of an element differed by 0.01 e in the median, and by about 0.3 e at most, in perchlorates, where our DFT code's match a calculation with all the electrons."}, "notes": ["Sites are numbered by element in the order of the structure's list, and are given only where an element's atoms differ by 0.05 e or more.", "A Bader charge is not an oxidation state: in a salt it's usually smaller, and in an alloy it also counts how the atoms share the space.", "Our own script averages the atoms' charges, and gives any maximum of the density on a bond between two like atoms of a non-metal or metalloid to those atoms.", "Electrons between the atoms, as in an electride, count as an atom's unless the density has a maximum there.", "The remaining notes are on the crystal's structure and ground state.", "r²SCAN leaves the 4f electron of trivalent Ce at the Fermi level, which can make an insulator a metal. A partly filled 4f shell has several states in r²SCAN, and a calculation can end in one that is up to 0.1 eV per atom above the lowest.", "r²SCAN can give a metal moments that are too large, or that the real one lacks, and can choose the wrong order."], "structure": {"cell": {"a": 10.267, "b": 8.393, "c": 10.545}, "sites": [["Ce", "4c", 0, 0.126, 0.25], ["Ce", "8e", 0.2937, 0, 0], ["In", "4c", 0, 0.5102, 0.25], ["In", "8f", 0, 0.1969, 0.5517], ["In", "8g", 0.2115, 0.7852, 0.25]], "relaxed_in": "r²SCAN", "starting_structure": "a calculated one from the Open Quantum Materials Database"}, "values": {"mean_charges_e": {"Ce": 1.3, "In": -0.78}, "charges_of_unlike_sites_e": {"In1": -0.59, "In2": -0.8, "In3": -0.84}, "mean_basin_volumes_Å3": {"Ce": 24.6, "In": 30.7}}, "ground_state": {"method": "r²SCAN", "program": "our DFT code", "energy_above_hull_meV_per_atom": 0, "magnetic_order": "ferrimagnetic"}, "run_times": {"this_property": ["Our DFT code, r²SCAN single point with Bader charges (16 atoms, 192 k-points, spin-polarised): 3.8 min on 16 vCPUs (AMD EPYC)."]}}